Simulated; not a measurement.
{"film": "amorphous InGaZnO₄ of low density (4.75 g/cm³)", "defect": "one added H", "method": "Plane-wave PAW DFT in VASP 6.6.1, with the potentials In_d, Ga_d_GW, Zn, O and H, at 450 eV, in a periodic amorphous cell of about 72 metal atoms, made self-consistent at the one k-point (¼, ¼, ¼). Each run begins with a rough one in PBEsol, which in a charged cell gives a BRMIX warning, as it starts from neutral atoms. Every run is a single point at a structure that r²SCAN relaxed in our DFT code, in a cell that a learned potential had quenched. A defect's structure is a minimum from a search about one site. It needn't be the lowest there, nor its charge the stable one. The cell has one defect for about 100 O, and a uniform background cancels any charge. Its O are matched to the perfect film's by the least movement, which also names any vacant site, and a distance from the defect is from the nearest of that site and its H. The O K edge is the absorption of X-rays by one O's 1s electron, in the dipole approximation, as the mean of three polarisations. The cell is made self-consistent, without spin, with a whole 1s electron or half of one taken from that O and from the cell, in the meta-GGA r²SCAN or LAK. With that density held, the empty levels are found at four special k-points. A line's energy is its level, plus the cost in total energy of the whole hole in the same functional, plus one constant for each method, which puts crystalline ZnO's highest peak at 537.6 eV, the median of seven published spectra, which span 1.1 eV. Lines are Gaussians, 1 eV wide at half height, and there are no vibrations or excitations of a second electron. Everything is for 528 to 548 eV. The edge is where the cross-section first reaches 0.25 Mb, the mean energy is weighted by it, and a peak is a maximum that stands out by 3% of the highest. An initial-state shift is the depth of r²SCAN's 1s level with no hole, less the mean in the perfect cell. For that, the levels of the half of the atoms that lie furthest from the defect are aligned with the perfect cell's. The O is the hydroxyl's, or at a vacancy the one within 4 Å whose level the vacancy changes most, up or down. It's compared with the O at the same site of the perfect film. A film's spectrum would be the mean over all its O. The initial-state shifts aren't corrected for the charged defect's periodic images or background. In, Ga and Zn count as bonded to O within 2.65, 2.35 and 2.5 Å, and to H within 2.45, 2.2 and 2.25, and H to O within 1.3.", "film's_making": "The film is modelled by 8 cubic, periodic and stoichiometric cells of 168 atoms, with no surface and no hydrogen of their own. A learned potential cooled each from a melt, at 10 K/ps from 1,900 to 700 K, in a swollen box that it then released, which left it less dense, with wider voids. r²SCAN relaxed the cells to zero pressure, though a cube keeps a shear stress of about 1 GPa, and aged them: it put a vacancy (neutral, and +2) or a proton at each O, or a hydride beside each metal atom, relaxed, undid that and relaxed again, and kept any form that was over 0.04 eV lower with no O–O or metal–metal bond. A wider search can still find lower ones. A sputtered or ALD film isn't made so, and its structure may differ.", "known_errors": "At three sites in r²SCAN with a whole hole, a 3×3×3 mesh in place of the four k-points changed the cross-section by 1% on average, and moved the edge and peaks by at most 0.1 eV, though a faint peak can come or go. No larger cell was tried, and no second code has repeated a spectrum.", "lab_check": "Six measured peaks of crystalline β-Ga₂O₃, In₂O₃ and Mg(OH)₂ were compared with our nearest ones. On the scale that we had fixed beforehand, from the highest peaks of ZnO and MgO, r²SCAN's with a whole hole were 1.0 eV off on average, or 30% of the peaks' spacing, which misses our bar of 15%. That matched different peaks of MgO, so after seeing the spectra we set the scale here on ZnO alone. On it the miss is 0.5 eV (15%) with a whole hole in either functional, which is no fresh test. Half a hole does as well on the oxides, but gives no separate first peak in the hydroxide. The heights weren't checked, and we found no measured spectrum of a film like these or of a defect.", "series": "O K edges: added H atoms in amorphous InGaZnO₄ of low density (4.75 g/cm³)", "cell": {"name": "cell 1, site 100", "atoms_with_no_defect": "In24 Ga24 Zn24 O96", "side_Å": 13.92, "film's_density_g/cm³": 4.75}, "charge": "+1", "hydrogen_is": "a hydroxyl", "atoms_within_4_Å_of_the_defect_or_described_below,_by_their_numbers_in_this_cell,_xyz_in_Å": "H 168: 0.00 0.00 0.00; O 145: 0.33 0.91 -0.12; O 138: -0.79 -1.38 1.07; Zn 65: -1.57 1.64 0.47; Zn 67: 1.24 -1.88 0.90; O 102: -2.26 0.42 -1.02; In 1: 2.31 1.07 0.73; Zn 56: 0.44 1.76 -1.95; O 153: 1.75 -0.37 2.30; Ga 36: -1.35 -0.22 -2.60; O 156: 2.86 -1.00 -0.14; O 113: -1.32 1.44 2.34; In 16: -2.60 -1.64 -0.19; In 17: -0.13 -0.02 3.12; O 95: 0.29 0.28 -3.19; O 93: -1.50 -2.00 -2.09; O 100: 1.18 -3.12 -0.59; O 120: 1.92 2.83 -1.42; Zn 53: -0.01 -3.15 -2.14; Ga 44: -1.53 -2.61 2.34; O 81: 2.05 2.70 1.90; O 119: -2.06 3.43 -0.01", "O": "atom 145", "is": "a hydroxyl's O", "neighbours_(and_how_many_O_each_metal_has)": "Zn at 2.02 Å (4 O), Zn at 2.12 Å (4 O), In at 2.15 Å (5 O); H at 0.978 Å", "from_the_defect_Å": 0.98, "in_the_perfect_film": "Zn at 1.92 Å (4 O), Zn at 1.94 Å (4 O), In at 2.04 Å (5 O)", "moved_from_there_Å": 0.1, "initial-state_shift_in_r²SCAN_eV": 1.17, "of_which_the_change_from_the_perfect_film_eV": 1.92, "absorption_in_the_perfect_film": {"cross-section_in_Mb_at_every_0.5_eV_from_528_eV": {"r²SCAN, whole hole": "0.00 0.00 0.00 0.00 0.02 0.08 0.18 0.34 0.50 0.59 0.69 0.80 0.84 0.73 0.70 0.76 0.77 0.77 0.81 0.80 0.65 0.58 0.59 0.53 0.45 0.44 0.45 0.41 0.36 0.32 0.34 0.36 0.40 0.46 0.50 0.47 0.42 0.39 0.40 0.40 0.39", "r²SCAN, half a hole": "0.00 0.00 0.00 0.02 0.06 0.12 0.20 0.34 0.47 0.58 0.70 0.81 0.80 0.73 0.79 0.87 0.88 0.91 1.02 0.98 0.83 0.74 0.69 0.64 0.61 0.62 0.59 0.51 0.43 0.41 0.41 0.43 0.49 0.55 0.56 0.50 0.47 0.46 0.45 0.42 0.43", "LAK, whole hole": "0.00 0.00 0.00 0.01 0.04 0.10 0.21 0.36 0.49 0.60 0.72 0.82 0.81 0.70 0.68 0.71 0.72 0.76 0.81 0.74 0.60 0.56 0.55 0.49 0.45 0.45 0.44 0.38 0.32 0.30 0.33 0.36 0.40 0.47 0.49 0.45 0.40 0.40 0.41 0.40 0.38"}, "peaks_in_eV_(and_Mb)": {"r²SCAN, whole hole": "533.8 (0.85), 537.2 (0.83), 545.1 (0.50)", "r²SCAN, half a hole": "533.7 (0.83), 537.1 (1.03), 544.8 (0.57)", "LAK, whole hole": "533.7 (0.84), 537.0 (0.81), 544.9 (0.49)"}, "edge_eV": {"r²SCAN, whole hole": 531.23, "r²SCAN, half a hole": 531.19, "LAK, whole hole": 531.16}, "mean_energy_eV": {"r²SCAN, whole hole": 538.55, "r²SCAN, half a hole": 538.72, "LAK, whole hole": 538.51}}, "absorption_with_the_defect": {"cross-section_in_Mb_at_every_0.5_eV_from_528_eV": {"r²SCAN, whole hole": "0.00 0.00 0.00 0.00 0.00 0.00 0.00 0.00 0.01 0.03 0.09 0.20 0.38 0.60 0.88 1.28 1.46 1.08 0.77 0.81 0.93 1.03 1.08 1.04 0.90 0.71 0.59 0.54 0.49 0.44 0.46 0.46 0.42 0.41 0.45 0.45 0.40 0.37 0.40 0.42 0.41", "r²SCAN, half a hole": "0.00 0.00 0.00 0.00 0.00 0.00 0.00 0.00 0.01 0.05 0.10 0.20 0.32 0.43 0.55 0.80 1.07 0.95 0.81 0.88 1.00 1.06 1.16 1.27 1.17 1.00 0.90 0.80 0.69 0.66 0.66 0.60 0.52 0.53 0.60 0.58 0.51 0.49 0.49 0.49 0.47", "LAK, whole hole": "0.00 0.00 0.00 0.00 0.00 0.00 0.00 0.00 0.01 0.03 0.09 0.19 0.36 0.59 0.92 1.32 1.43 1.07 0.80 0.80 0.86 0.96 1.06 1.02 0.88 0.69 0.56 0.53 0.49 0.44 0.44 0.44 0.41 0.40 0.42 0.43 0.39 0.37 0.39 0.41 0.41"}, "peaks_in_eV_(and_Mb)": {"r²SCAN, whole hole": "535.9 (1.47), 539.1 (1.08), 545.3 (0.46)", "r²SCAN, half a hole": "536.1 (1.08), 539.5 (1.27), 545.1 (0.61)", "LAK, whole hole": "535.8 (1.46), 539.1 (1.06)"}, "edge_eV": {"r²SCAN, whole hole": 533.65, "r²SCAN, half a hole": 533.71, "LAK, whole hole": 533.69}, "mean_energy_eV": {"r²SCAN, whole hole": 539.53, "r²SCAN, half a hole": 540.23, "LAK, whole hole": 539.49}}, "change_from_the_perfect_film_eV": {"edge": {"r²SCAN, whole hole": 2.42, "r²SCAN, half a hole": 2.52, "LAK, whole hole": 2.53}, "mean energy": {"r²SCAN, whole hole": 0.98, "r²SCAN, half a hole": 1.51, "LAK, whole hole": 0.99}}, "run_times": ["r²SCAN ground state, with core levels and field gradients, in VASP, 2 runs (168 to 169 atoms): 685 to 833 s each on 16 vCPUs (AMD EPYC).", "r²SCAN single point with a core hole, and its absorption at that density, in VASP, 2 runs (168 to 169 atoms): 1,962 to 3,881 s each on 16 vCPUs (AMD EPYC, Intel Xeon).", "r²SCAN single point with half a core hole, and its absorption at that density, in VASP, 2 runs (168 to 169 atoms): 2,452 to 2,740 s each on 16 vCPUs (AMD EPYC, Intel Xeon).", "LAK single point with a core hole, and its absorption at that density, in VASP, 2 runs (168 to 169 atoms): 2,249 to 2,348 s each on 16 vCPUs (AMD EPYC, Intel Xeon).", "LAK ground state, with core levels and field gradients, in VASP, 2 runs (168 to 169 atoms): 850 to 886 s each on 16 vCPUs (AMD EPYC)."]}